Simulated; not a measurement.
{"formula": "Li2MnBr6", "space_group": "P-31m", "property": "effective masses", "method": {"name": "r²SCAN+U+rVV10 without spin–orbit coupling or phonons, as the bare bands' conductivity masses, averaged over each edge's carriers at 300 K", "program": "The DFT code and BoltzTraP2 26.3.1", "known_error": "We have no test on magnets, whose masses depend strongly on the functional and the U."}, "notes": ["A carrier's mass is the harmonic mean over directions.", "The distance to the next band is the least at one k-point, among the states within 0.1 eV of the edge.", "A density-of-states mass is that of one band with both spins which would hold as many carriers.", "The moments are held in their order, which a real crystal may have lost at 300 K. Another order, even of nearly the same energy, can halve or double a heavy mass.", "These masses can depend strongly on the U, and with the same U two codes differed by a quarter in one of our tests. Real carriers in such a crystal may hop as small polarons, which are left out.", "Coordinates of k are in the reciprocal axes of the conventional cell.", "The remaining notes are on the crystal's structure and ground state.", "Another structure of this formula, one from our own calculations in space group R-3, lies 7 meV per atom below the crystal.", "In our tests on five chlorides and bromides, the gap in r²SCAN with a U was up to 1.5 eV too narrow.", "r²SCAN+U+rVV10 can choose the wrong magnetic order, or give one to a crystal that really has none."], "caution": "Some of these results are doubtful; see the notes after them.", "structure": {"cell": {"a": 6.477, "c": 6.21}, "sites": [["Li", "2c", "1/3", "2/3", 0], ["Mn", "1a", 0, 0, 0], ["Br", "6k", 0.3111, 0, 0.2337]], "relaxed_in": "r²SCAN+U+rVV10 (U = 1.7 eV on Mn)", "starting_structure": "a guess, made by putting other elements into another crystal's structure, and relaxing or resizing it with learned potentials"}, "values": {"electron_mass_mₑ": 2.7, "electron_masses_by_direction_mₑ": {"in the ab plane": 3.7, "along c": 1.7}, "electron_density_of_states_mass_mₑ": 4.6, "effective_density_of_conduction_states_at_300_K_per_cm3": 2.5e+20, "conduction_bottom_at": "L", "distance_to_the_next_conduction_band_of_its_spin_eV": 0.0, "distance_to_the_conduction_bottom_of_the_other_spin_eV": 2.25, "hole_mass_mₑ": 1.9, "hole_masses_by_direction_mₑ": {"in the ab plane": 4.2, "along c": 0.92}, "hole_density_of_states_mass_mₑ": 2.9, "effective_density_of_valence_states_at_300_K_per_cm3": 1.3e+20, "valence_top_at": "near k = (0.11, 0, 0)", "distance_to_the_next_valence_band_of_its_spin_eV": 0.0, "distance_to_the_valence_top_of_the_other_spin_eV": 0.1}, "ground_state": {"method": "r²SCAN+U+rVV10", "program": "dft", "energy_above_hull_meV_per_atom": 66, "magnetic_order": "ferromagnetic"}, "notes_on_the_results": {"notes": ["HSE06 puts the valence top at Γ, so the holes' masses may differ from these.", "The gap of these bands, 0.61 eV, is well under HSE06's, 1.21, but HSE06 can overstate the gaps of such compounds, so either may be the nearer."]}, "run_times": {"this_property": ["r²SCAN+U+rVV10 single point with band energies, 7 runs (9 atoms, 288 k-points, spin-polarised): from 7 s (bands at 5 k-points) to 23 s (bands at 320 k-points) on 16 vCPUs, summing to 1.7 min.", "BoltzTraP2, band interpolation and Boltzmann transport (9 atoms, 13 bands, 547 irreducible k-points): 44 s on 4 vCPUs (Intel Xeon).", "Together these used 30 vCPU-minutes."]}}